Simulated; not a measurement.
{"formula": "Zr2TaNbGe2", "space_group": "Immm", "property": "phonon-limited electrical resistivity", "method": {"name": "An attempt at harmonic phonons and their coupling to the electrons by linear response in PBEsol, with spin–orbit coupling, and then at the Boltzmann equation, whose result our own script scales to the converged plasma energy", "program": "dft"}, "notes": ["Ta and Nb are ordered here on sites with like surroundings, over which a real sample may mix them at random. The resistivity is the ordered model's. Scattering by disorder is left out, and can far outweigh the phonons', so the disordered alloy's may be many times higher.", "The second relaxation has no spin–orbit coupling.", "It's in PBEsol since we don't run r²SCAN's linear response with spin–orbit coupling."], "caution": "Some of these results are doubtful; see the notes after them.", "values": {"resistivity_300K_microohm_cm": null}, "structure": {"cell": {"a": 3.846, "b": 3.894, "c": 14.927}, "sites": [["Zr", "4i", 0, 0, 0.3234], ["Ta", "2b", 0, 0.5, 0.5], ["Nb", "2d", 0.5, 0, 0.5], ["Ge", "4i", 0, 0, 0.1345]], "relaxed_in": "r²SCAN", "starting_structure": "a calculated one from the Open Quantum Materials Database"}, "ground_state": {"method": "r²SCAN", "program": "dft", "energy_above_hull_meV_per_atom": 0, "magnetic_order": "none"}, "notes_on_the_results": {"notes": ["No value is given. Its phonons are real at the calculated wavevectors but come out imaginary between them, as they do in a crystal that is nearly unstable, or on a mesh that is too coarse. One such is 2.0i meV, which may be a real instability or the interpolation's fault. There were 2 runs, in which the phonons' mesh, the k-points and the Fermi surface's mesh stood for supercells of the following widths. At 11, 33 and 88 Å, some phonons came out imaginary between the calculated wavevectors, and λ was 0.32. At 15, 30 and 118 Å, some phonons came out imaginary between the calculated wavevectors. No larger mesh was tried, by our limits on a calculation's memory and time. The last run that gave numbers is the one at 11, 33 and 88 Å.", "The run's numbers follow all the same. They may be far off.", "The DFT code relaxed the crystal again in PBEsol, where its volume is 2.5% smaller. Linear response gave its harmonic phonons and their coupling to the electrons, with spin–orbit coupling, on a mesh that stands for a supercell 11 Å wide. The electrons' smearing of 0.4 eV, with which the phonons were calculated, can hide a weak charge-density wave. For the sums over the Fermi surface, the phonons and their coupling were interpolated onto a much denser mesh.", "By the Boltzmann equation, phonons give a perfect crystal 18.0 μΩ cm at 300 K, as the inverse of its mean conductivity. It is 15.2 along a, 15.2 along b and 28.9 along c.", "Carriers, in PBEsol: a plasma energy of 4.30 eV, 0.48 states per eV per atom at the Fermi level, and a root mean square speed of 0.52 × 10⁶ m/s. The plasma energy is a root mean square over directions. It is 4.70 along a, 4.71 along b and 3.34 along c.", "Scattering: λ = 0.32, and λ_tr = 0.31 with each collision counted by how much it turns the current. Half of λ_tr comes from phonons under 18.8 meV. The lifetime, by Drude's formula, is 14.7 fs.", "In μΩ cm, the resistivity is 1207 λ_tr over the square of the plasma energy in eV, times 0.95 for how fully 300 K excites the phonons, and times 0.93 for the rest: the current favours the states that scatter least, and the bands change within kT of the Fermi level. With only the temperature and the phonons' excitation changed, as in Ziman's formula, it rises by 0.368% per K at 300 K, and falls to 2.57 μΩ cm at 77 K, where that formula errs high. Half of the resistivity at 77 K comes from phonons under 15.3 meV.", "The mean free path, weighted by the current, is 8.96 nm. A square wire 8 nm wide along a, the best of three directions at right angles, would have 34.1 μΩ cm, if its walls scatter every electron diffusely. Wires in other directions may differ: in our two tests on cubic metals, they gave up to 7% more in NiAl, and about twice as much in ReO₃.", "By Drude's formula, the resistivity is scaled from the plasma energy on the Fermi surface's mesh to the converged one. The mean free path isn't scaled, and its change with the mesh isn't given. With an eighth of the points on the mesh for the Fermi surface, the resistivity comes out within 1%, and the wire's differs by under 1%. The full mesh's density of states is within 3% of the converged one. These numbers are from the run at 11, 33 and 88 Å. The phonons were calculated directly at none of the wavevectors that would double the primitive cell, so an instability there could be missed. The usual correction of the interpolated phonons, from a finer mesh of k-points, couldn't be had, so they are interpolated plainly, which can put λ a fifth or more off."], "on_the_method": {"known_error": "In our tests on 16 heavy metals it gave 0.6 to 1.3 times the measured resistivities, and typically 0.85 times. Those runs had passed the checks that this one failed."}}, "run_times": {"this_property": ["PBEsol single point, 2 runs (6 atoms): 5 s (72 k-points) and 18 s (800 k-points) on 4 vCPUs (Intel Xeon).", "PBEsol relaxation (6 atoms, 384 k-points, 6 steps): 21 s on 4 vCPUs (Intel Xeon).", "PBEsol+SOC DFPT electron–phonon coupling with its ground state, Boltzmann resistivity and Eliashberg equations (6 atoms, 243 k-points, 9-point q-mesh, 4,608-point fine k- and q-mesh): 66 min on 60 vCPUs (Intel Xeon).", "PBEsol+SOC DFPT electron–phonon coupling with its ground state, Boltzmann resistivity and Eliashberg equations, completed despite an imaginary phonon (6 atoms, 200 k-points, 25-point q-mesh, 12,800-point fine k- and q-mesh): 68 min on 60 vCPUs (Intel Xeon).", "Together these used 135 vCPU-hours."]}}